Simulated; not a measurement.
{"defect": "a vacancy of O", "passivant": "H", "place": "1.5 Å into the amorphous Si₄O₅N₂ from interface 1, Si(001) under Si₄O₅N₂", "stack": "Si₄O₅N₂ on Si(001)", "series": ["the passivants of one O vacancy (at O231, a vacancy of O) in a stack of Si₄O₅N₂ on Si(001), by the passivant", "H at the O vacancy of amorphous Si₄O₅N₂ in a stack of Si₄O₅N₂ on Si(001), by its depth at interface 1, Si(001) under Si₄O₅N₂"], "model": "The clean cell has 236 atoms and is 11.5 × 11.5 Å in the plane. It repeats 18 Å of Si and 11 Å of amorphous Si₄O₅N₂, with no vacuum. In the plane the Si has r²SCAN's lattice constant (a = 5.444 Å). The film is one small, fully bonded network of about 2.4 g/cm³, which stands in for the glass. The channel's atoms with one, two and three bonds to O or N number 4, 4 and 1 at interface 1, and 4, 5 and 3 at interface 2. The cell is one of 48 networks that were annealed by switching bonds under a model of springs, with six H atoms on chosen sorts of site. The learned potential PET-MAD relaxed the lowest, and r²SCAN chose among eight for a low energy, a clean gap, a small field in the channel and a usual density. The cell was aged until 47 anneals and pushes with PET-MAD proposed nothing that r²SCAN put 0.01 eV lower. r²SCAN then relaxed its atoms and its period. A real interface has many local structures, and this is only one.", "method": "Plane-wave PAW DFT in our DFT code, with waves that fade out about a cutoff of 510 eV and end at 561, the one k-point (¼, ¼, ¼) and 0.01 eV of Gaussian smearing. The meta-GGA r²SCAN and the screened hybrid HSE06 each relaxed all the atoms, at a fixed lattice. The learned potential PET-MAD, which knows no charge, relaxed 48 starts of the bare defect and 48 with the passivant, and proposed their forms. Rough neutral single points, and then the relaxed states' orbitals, suggested which charges could be stable with the Fermi level between about -1.6 and 2.7 eV on HSE06's scale below. No charge past ±4 was tried, nor past ±2 in a cell that differs from the clean one only by an O atom or an added H. r²SCAN relaxed the likeliest forms, and any that were built by rule, with the charge +2 or 0 when bare and +1, 0 or −1 with the passivant. In each charge that the bare defect or the passivated one held, it also relaxed any new form among the lowest two that another learned potential found from those forms and 32 or more distortions. For the bare and the passivated defect that search had two rounds, whose starts and forms are counted together, repeats included. The second had more and other distortions, and handed up to twice as many forms to r²SCAN. A state of the passivated defect had counted only by a dangling bond that the defect had made further out, so its charge and those beside it then had two more rounds of the search from distortions. HSE06 relaxed the lowest of them, and further starts. Each charge's lowest state was then solved again with a free spin and a search for lower electronic states. A charge counts only if it stays at the defect, and its periodic images are removed by this study's own solution of Komsa and Pasquarello's model for layered dielectrics. The single points are only of the charges that HSE06 holds. So small a cell can't show a shallow level. A layer's band edges are calculated apart, in the same functional on a k-mesh, and lined up by the potential at its inner atoms. They are the bulk material's, and lack a thin layer's confinement, though a monolayer's are those of the lone sheet. A crystal's have r²SCAN's shift from spin–orbit coupling, which nothing else has, and a glass's lie in the tails of its bands. No energy has vibrations or temperature.", "known_errors": "Against 10 measured activation energies of H₂'s reaction with dangling bonds and of the H's loss, with zero-point terms, HSE06 was 0.35 eV off on average (16% of their size). That missed our marks, but beat predicting no change between like cases. The others' mean misses were: HISS 0.36 eV (17%), r²SCAN 0.39 eV (18%). At the Si and Ge of a channel, its barriers counted from H₂ in the gas were on average 0.33 eV too low (21%), and its energies to free an H atom 0.48 eV too high (18%). Some of the measured barriers count from H₂ dissolved in the oxide, which could move that first error by 0.1 eV (6%) either way. Those are all in Si, SiGe, SiC or SiO₂, and no other material's, passivant's or step's energy was checked. r²SCAN's anharmonic X–H stretches were on average 2.6% from 12 measured ones, some of them on free surfaces. That failed our check, as it did no better between like cases than predicting no change. Against 10 measured levels of dangling bonds at Si and SiC under SiO₂, HSE06 was 0.58 eV off on average (28% of the gap). That failed our check, as it did no better between like cases than predicting no change. On Si its +1/0 levels were on average 0.31 eV too low (28%), and its 0/−1 levels 0.13 eV too high (12%). On SiC those of a C adatom over a second-layer C, which may not be the measured centre, were 2.01 eV too high (62%). Against 46 measured levels of main-group defects in bulk crystals, placed in the middle of such stacks' channels, HSE06 gave a value for 43, and was 0.13 eV off on average (7% of the gap). That missed our marks, but beat predicting no change between like cases. Against 24 measured levels of transition metals placed likewise, HSE06 was 0.18 eV off on average (13% of the gap). That passed our check. Against 9 measured levels in insulators, which are less surely assigned, HSE06 gave a value for 7, and was 0.54 eV off on average (8% of the insulator's calculated gap), mostly too low. That missed our marks, but beat predicting no change between like cases. Against 36 measured valence offsets at insulators, HSE06 was 0.73 eV off on average (36% of their size), mostly too low. That missed our marks, but beat predicting no change between like cases. HSE06's isotropic hyperfine couplings were a median of 22% from 9 measured ones. That missed our marks, but beat predicting no change between like cases. A 4×4 k-mesh moved r²SCAN's formation energies of seven defects by up to 0.03 eV (about 1%) in a stack on Si that is 12 Å wide, and a Si vacancy's by 0.18 eV (about 5%) in one of 11 Å. The search for forms had one round unless the method says two, and it can miss a lower one, above all in a glass. After one round, a harder search put some charge over 0.1 eV lower in r²SCAN in 18 of 70 random defects, by 0.55 eV on average (19% of those formation energies) and up to 1.3. After two, a third round did so in 8 of 50 others, by 0.47 eV on average (23% of those formation energies) and up to 1.0. A state with fewer than two unpaired electrons had our DFT code's light search for lower electronic states, and its standard one lowered none of 180 such states. In 139 defects, VASP's r²SCAN levels on the same structures differed by 0.02 eV on average (0.8% of the first layer's HSE06 gap). In 73 cases drawn at random, a wider search from another seed found a passivated form over 0.1 eV lower in r²SCAN for 21, by up to 3.44 eV (74% of its binding energy). In 69 cases, VASP's r²SCAN binding energy on the same structures differed by 0.03 eV on average (0.5%).", "notes": ["In HSE06's charge +1 the passivant has left the vacancy's neighbours, and bonds only to N131. That charge's energies and levels are those of the open vacancy with the passivant beside it.", "In HSE06's charge 0 the passivant has left the defect's own atoms, and bonds to Si115.", "In HSE06's charge −1 the passivant has left the defect's own atoms, and bonds to Si115.", "The lone interstitial: In HSE06's charge +1 it brings the new bond N138–H237. In HSE06's charge −1 it brings the new bond Si176–H237.", "Bare: Other charges were tried only in r²SCAN, which gave none that HSE06 took up. This cell can't show a shallow level.", "Bare: The defect may have further levels in its own layer's wider gap, since a charge whose orbital lies in the bands of Si can't be kept on it here.", "With the passivant: In HSE06's charge 0 the defect's rebonding has left Si98 short of a bond, about 5 Å away and 3.7 Å into the Si from interface 1, Si(001) under Si₄O₅N₂. In charge 0 an unpaired electron is centred there. A carrier on such an atom counts as staying at the defect, but the place given and the model of the images don't follow it there. ", "With the passivant: The defect may have further levels in its own layer's wider gap, since a charge whose orbital lies in the bands of Si can't be kept on it here."], "conventions": "Edges, levels and orbitals count from each functional's own valence edge of Si, where that layer comes nearest to the bare defect, though a lone interstitial inside that layer counts from the edge at its own place. A built-in field makes that edge vary with depth, which moves any energy that changes the charge. A binding energy is what it takes to remove the passivant, and a reaction energy is negative where passivation gives energy off. An energy at an edge or at mid-gap has the Fermi level there in Si, and each defect in its lowest held charge. Atoms keep their numbers in the clean stack, added ones follow those, and z runs across the layers. Each near atom is at its periodic image nearest the defect, so a bond may cross the cell's edge. An IAO charge is an atom's charge in our DFT code's intrinsic atomic orbitals.", "band_edges_eV": {"HSE06": {"Si": {"valence": 0.0, "conduction": 1.13}, "amorphous Si₄O₅N₂": {"valence": -2.45, "conduction": 3.56}}, "HISS": {"Si": {"valence": 0.0, "conduction": 1.41}, "amorphous Si₄O₅N₂": {"valence": -2.77, "conduction": 4.09}}, "TASK": {"Si": {"valence": 0.0, "conduction": 1.0}, "amorphous Si₄O₅N₂": {"valence": -2.33, "conduction": 4.29}}, "r²SCAN": {"Si": {"valence": 0.0, "conduction": 0.76}, "amorphous Si₄O₅N₂": {"valence": -2.05, "conduction": 2.99}}, "G₀W₀ from HSE06, in the bulk crystal, on HSE06's scale, with no like correction to the defect's levels": {"known_error": "G₀W₀'s edges aren't shown to be better than the hybrids'. It has no vertex terms or vibrations, its gap of Si is 1.41 eV, or 26% over the 1.12 measured at room temperature, and a start from r²SCAN made seven crystals' gaps 6 to 15% narrower.", "Si": {"valence": -0.55, "conduction": 0.86}}}, "binding_energy_eV": {"against a free H atom": {"with both in charge 0": {"HSE06": 1.44, "HISS": 1.52, "r²SCAN": 1.53}, "at the valence edge": {"HSE06": 2.53, "HISS": 2.7, "r²SCAN": 2.29}, "at mid-gap": {"HSE06": 1.97, "HISS": 1.99, "r²SCAN": 1.91}, "at the conduction edge": {"HSE06": 2.21, "HISS": 2.32, "r²SCAN": 2.13}}, "against interstitial H, as found at one place 4.3 Å into the amorphous Si₄O₅N₂": {"at the valence edge, where HSE06 gives that the charge +1": {"HSE06": 0.89, "r²SCAN": 0.92}, "at mid-gap, where HSE06 gives that the charge +1": {"HSE06": 0.89, "r²SCAN": 0.84}, "at the conduction edge, where HSE06 gives that the charge −1": {"HSE06": 0.75, "r²SCAN": 0.67}}}, "reaction_energy_at_mid-gap_eV": {"exchanging atoms with H₂ molecules": {"HSE06": 0.29, "HISS": 0.27, "r²SCAN": 0.42}}, "effect on the gap of Si": {"bare, it is neutral across the gap; with the passivant, it has a deep level in the gap, but in charge +1 the passivant has left the vacancy": ["HSE06", "HISS", "TASK", "r²SCAN"]}, "lowest_held_charges_as_the_Fermi_level_rises_through_that_gap": {"bare": {"HSE06": ["0"], "HISS": ["0"], "TASK": ["0"], "r²SCAN": ["0"]}, "passivated": {"HSE06": ["+1", "−1"], "HISS": ["+1", "−1"], "TASK": ["+1", "−1"], "r²SCAN": ["+1", "−1"]}}, "charge_transition_levels_eV": {"bare": "No deep level was found.", "passivated": {"+1/0, which are never the lowest together in HSE06": {"HSE06": 1.1, "HISS": 1.18, "TASK": 0.8, "r²SCAN": 0.77}, "+1/−1": {"HSE06": 0.72, "HISS": 0.89, "TASK": 0.45, "r²SCAN": 0.46}, "0/−1, which are never the lowest together in HSE06": {"HSE06": 0.35, "HISS": 0.6, "TASK": 0.11, "r²SCAN": 0.15}}}, "agreement_of_the_functionals": {"spread_of_the_binding_energy_at_mid-gap": "0.08 eV, or 4% of HSE06's binding energy", "all_give_the_reaction_with_the_elements_one_sign": true}, "bare_at_mid-gap_in_HSE06": [{"charge": "0", "net_spin_moment_mu_B": 0, "atoms": [{"atom": "Si178", "bonds_angstrom": {"N128": 1.719, "N136": 1.724, "N131": 1.733, "Si176": 2.43}, "bond_angles_degrees": [90.7, 104.0, 104.8, 109.3, 110.6, 133.8], "iao_charge": 1.08, "iao_charge_in_the_clean_stack": 1.58}, {"atom": "Si176", "bonds_angstrom": {"O191": 1.684, "O206": 1.694, "N135": 1.751, "Si178": 2.43}, "bond_angles_degrees": [90.7, 110.2, 110.3, 110.6, 111.8, 121.2], "iao_charge": 1.3, "iao_charge_in_the_clean_stack": 1.74}], "distances_across_the_defect_angstrom": {"Si178–Si176": 2.43}, "new_bonds_angstrom": {"Si176–Si178": 2.43}, "largest_move_of_a_host_atom_angstrom": {"within 5 Å": 0.45, "beyond": 0.12}, "included_correction_for_periodic_images_eV": 0.0}], "passivated_in_HSE06": [{"charge": "+1", "net_spin_moment_mu_B": 0, "atoms": [{"atom": "H237", "bonds_angstrom": {"N131": 1.033}, "iao_charge": 0.33}, {"atom": "Si178", "bonds_angstrom": {"N128": 1.704, "N136": 1.715, "N131": 1.826, "Si176": 2.441}, "bond_angles_degrees": [89.7, 103.5, 104.4, 105.2, 109.2, 138.7], "iao_charge": 1.05, "iao_charge_in_the_clean_stack": 1.58}, {"atom": "Si176", "bonds_angstrom": {"O191": 1.669, "O206": 1.691, "N135": 1.74, "Si178": 2.441}, "bond_angles_degrees": [90.0, 109.5, 111.1, 111.6, 113.1, 119.3], "iao_charge": 1.35, "iao_charge_in_the_clean_stack": 1.74}], "distances_across_the_defect_angstrom": {"Si178–Si176": 2.44}, "new_bonds_angstrom": {"N131–H237": 1.03, "Si176–Si178": 2.44}, "largest_move_of_a_host_atom_angstrom": {"within 5 Å": 0.32, "beyond": 0.09}, "included_correction_for_periodic_images_eV": 0.11, "near_atoms_angstrom": {"Si178": [-0.56, 1.6, 0.34], "N136": [-1.0, 1.05, -1.22], "Si115": [-1.38, -0.49, -1.97], "Si176": [1.31, 1.4, 1.9], "O202": [-0.39, -1.85, 2.1], "N128": [-1.94, 1.62, 1.34], "O199": [-2.2, -1.58, -0.98], "O191": [2.17, -0.02, 1.96], "O222": [3.06, -0.68, -0.32], "Si100": [0.8, -0.75, -2.97], "O213": [-0.31, -3.26, -0.24], "Si157": [0.33, -3.03, 1.25], "N131": [-0.47, 3.31, -0.3], "Si180": [2.92, -1.31, 1.17], "N135": [0.2, 1.54, 3.24], "Si179": [-1.52, 1.3, 2.98], "H237": [0.52, 3.56, -0.45], "O206": [2.29, 2.77, 1.78], "Si106": [-3.11, -0.45, -3.45]}}, {"charge": "0", "net_spin_moment_mu_B": 1, "atoms": [{"atom": "H237", "bonds_angstrom": {"Si115": 1.472}, "iao_charge": -0.11}, {"atom": "Si178", "bonds_angstrom": {"N136": 1.71, "N128": 1.729, "N131": 1.732, "Si176": 2.387}, "bond_angles_degrees": [88.6, 103.1, 105.3, 111.3, 116.3, 129.3], "iao_charge": 1.1, "iao_charge_in_the_clean_stack": 1.58}, {"atom": "Si176", "bonds_angstrom": {"O191": 1.677, "O206": 1.682, "N135": 1.743, "Si178": 2.387}, "bond_angles_degrees": [92.7, 107.6, 109.4, 110.0, 113.2, 121.8], "iao_charge": 1.3, "iao_charge_in_the_clean_stack": 1.74}, {"atom": "Si98", "bonds_angstrom": {"Si89": 2.316, "Si107": 2.342, "Si86": 2.35}, "bond_angles_degrees": [110.2, 111.2, 111.8], "iao_charge": -0.01, "iao_charge_in_the_clean_stack": 0.0}, {"atom": "Si106", "bonds_angstrom": {"O199": 1.744, "Si99": 2.33, "Si115": 2.344, "Si114": 2.371}, "bond_angles_degrees": [88.6, 89.2, 92.2, 118.4, 119.5, 122.1], "iao_charge": 0.32, "iao_charge_in_the_clean_stack": -0.14}, {"atom": "Si115", "bonds_angstrom": {"H237": 1.472, "N136": 1.699, "Si100": 2.294, "Si106": 2.344}, "bond_angles_degrees": [101.3, 103.1, 108.2, 110.3, 113.3, 119.1], "iao_charge": 0.55, "iao_charge_in_the_clean_stack": 0.95}, {"atom": "O199", "bonds_angstrom": {"Si182": 1.605, "Si106": 1.744}, "bond_angles_degrees": [123.5], "iao_charge": -0.92, "iao_charge_in_the_clean_stack": -0.89}], "distances_across_the_defect_angstrom": {"Si178–Si176": 2.39}, "new_bonds_angstrom": {"Si106–O199": 1.74, "Si115–H237": 1.47, "Si176–Si178": 2.39}, "broken_bonds_angstrom": {"Si98–Si106": 2.88, "Si115–O199": 2.9}, "largest_move_of_a_host_atom_angstrom": {"within 5 Å": 1.03, "beyond": 0.39}, "hirshfeld_spins": {"Si98": 0.36, "Si106": 0.12, "Si114": 0.06}, "hyperfine_couplings_MHz": [{"atom": "Si98", "isotope": "Si-29", "isotropic": -182.6, "principal_values": [-286.4, -131.5, -130.1]}, {"atom": "Si106", "isotope": "Si-29", "isotropic": -64.9, "principal_values": [-72.8, -62.7, -59.1]}, {"atom": "Si114", "isotope": "Si-29", "isotropic": -50.0, "principal_values": [-65.4, -43.2, -41.5]}, {"atom": "Si80", "isotope": "Si-29", "isotropic": -24.8, "principal_values": [-36.4, -19.6, -18.6]}], "localised_orbitals": [{"eV": 0.74, "spin": "down", "filling": 0.0, "share_on_the_near_atoms": 0.62, "largest_shares": {"Si98": 0.31, "Si106": 0.11, "Si114": 0.05, "Si89": 0.05}}], "included_correction_for_periodic_images_eV": 0.0}, {"charge": "−1", "net_spin_moment_mu_B": 0, "atoms": [{"atom": "H237", "bonds_angstrom": {"Si115": 1.473}, "iao_charge": -0.12}, {"atom": "Si178", "bonds_angstrom": {"N136": 1.7, "N131": 1.731, "N128": 1.734, "Si176": 2.388}, "bond_angles_degrees": [88.9, 102.6, 105.2, 111.8, 116.5, 129.1], "iao_charge": 1.1, "iao_charge_in_the_clean_stack": 1.58}, {"atom": "Si176", "bonds_angstrom": {"O191": 1.678, "O206": 1.682, "N135": 1.749, "Si178": 2.388}, "bond_angles_degrees": [93.0, 107.7, 109.0, 109.5, 113.2, 122.2], "iao_charge": 1.3, "iao_charge_in_the_clean_stack": 1.74}, {"atom": "Si115", "bonds_angstrom": {"H237": 1.473, "N136": 1.706, "Si100": 2.306, "Si106": 2.331}, "bond_angles_degrees": [100.1, 105.2, 109.8, 110.1, 112.8, 117.4], "iao_charge": 0.55, "iao_charge_in_the_clean_stack": 0.95}, {"atom": "O199", "bonds_angstrom": {"Si182": 1.59, "Si106": 1.891}, "bond_angles_degrees": [120.7], "iao_charge": -0.96, "iao_charge_in_the_clean_stack": -0.89}], "distances_across_the_defect_angstrom": {"Si178–Si176": 2.39}, "new_bonds_angstrom": {"Si106–O199": 1.89, "Si115–H237": 1.47, "Si176–Si178": 2.39}, "broken_bonds_angstrom": {"Si115–O199": 2.86}, "largest_move_of_a_host_atom_angstrom": {"within 5 Å": 1.06, "beyond": 0.39}, "included_correction_for_periodic_images_eV": 0.04}], "hydrogen's_vibrations_in_r²SCAN": {"charge": "+1", "stretches_with_only_that_bond's_atoms_moving_per_cm": [{"bond": "N131–H237", "length_angstrom": 1.035, "with_H": {"harmonic": 3142, "anharmonic_fundamental": 2894}, "with_D": {"harmonic": 2296, "anharmonic_fundamental": 2165}}], "harmonic_modes_of_its_H_with_all_other_atoms_held_per_cm": [1011, 1220, 3044], "their_zero_point_energy_eV": {"H": 0.327, "D": 0.231}}, "higher_forms_with_the_passivant": {"charge +1": {"r²SCAN": [{"eV_higher": 0.19, "net_spin_moment_mu_B": 0, "new_bonds_angstrom": {"N128–H237": 1.03, "Si176–Si178": 2.43}}, {"eV_higher": 0.45, "net_spin_moment_mu_B": 0, "new_bonds_angstrom": {"N136–H237": 1.03, "Si176–Si178": 2.44}}, {"eV_higher": 0.53, "net_spin_moment_mu_B": 0, "new_bonds_angstrom": {"N136–H237": 1.03, "Si176–Si178": 2.41}}, {"eV_higher": 0.64, "net_spin_moment_mu_B": 0, "new_bonds_angstrom": {"Si106–O199": 1.91, "Si115–H237": 1.46, "Si176–Si178": 2.42}, "broken_bonds_angstrom": {"Si106–Si115": 3.01}}, {"eV_higher": 0.73, "net_spin_moment_mu_B": 0, "new_bonds_angstrom": {"N135–H237": 1.03, "Si176–Si178": 2.44}}, {"eV_higher": 0.91, "net_spin_moment_mu_B": 0, "new_bonds_angstrom": {"Si106–O199": 1.72, "Si115–H237": 1.47, "Si176–Si178": 2.39}, "broken_bonds_angstrom": {"Si98–Si106": 3.12, "Si115–O199": 2.92}}]}, "charge 0": {"HSE06": [{"eV_higher": 0.32, "net_spin_moment_mu_B": 1, "new_bonds_angstrom": {"Si115–H237": 1.49, "Si176–Si178": 2.42}, "broken_bonds_angstrom": {"Si106–Si115": 2.92}}], "r²SCAN": [{"eV_higher": 0.22, "net_spin_moment_mu_B": 1, "new_bonds_angstrom": {"Si115–H237": 1.49, "Si176–Si178": 2.42}, "broken_bonds_angstrom": {"Si106–Si115": 2.9}}, {"eV_higher": 0.46, "net_spin_moment_mu_B": 1, "new_bonds_angstrom": {"Si176–H237": 1.47}}, {"eV_higher": 0.52, "net_spin_moment_mu_B": 1, "new_bonds_angstrom": {"Si178–H237": 1.49}}, {"eV_higher": 0.6, "net_spin_moment_mu_B": 1, "new_bonds_angstrom": {"Si178–H237": 1.48}}, {"eV_higher": 1.61, "net_spin_moment_mu_B": 1, "new_bonds_angstrom": {"Si176–H237": 1.47}}]}, "charge −1": {"r²SCAN": [{"eV_higher": 0.37, "net_spin_moment_mu_B": 0, "new_bonds_angstrom": {"Si115–H237": 1.51, "Si176–Si178": 2.42}}, {"eV_higher": 0.53, "net_spin_moment_mu_B": 0, "new_bonds_angstrom": {"Si109–H237": 1.55, "Si176–Si178": 2.4}}, {"eV_higher": 0.75, "net_spin_moment_mu_B": 0, "new_bonds_angstrom": {"Si176–Si178": 2.43, "Si178–H237": 1.55}}, {"eV_higher": 0.86, "net_spin_moment_mu_B": 0, "new_bonds_angstrom": {"Si176–Si178": 2.39, "Si176–H237": 1.59}}]}}, "run_times": ["r²SCAN relaxation in our DFT code, 34 runs (235 to 237 atoms): 60 to 495 s each on 16 vCPUs (AMD EPYC, Intel Xeon).", "search of the defect's forms with the learned potential PET-MAD, 6 runs (235 to 237 atoms): 247 to 648 s each on 16 vCPUs (AMD EPYC, Intel Xeon).", "r²SCAN single point with a search for lower states in our DFT code, 5 runs (235 to 237 atoms): 89 to 322 s each on 16 vCPUs (AMD EPYC, Intel Xeon).", "r²SCAN rough single points on the proposed forms in our DFT code, 16 runs (235 to 237 atoms): 29 to 231 s each on 16 vCPUs (AMD EPYC, AMD EPYC 9755, Intel Xeon, Intel Xeon 6975P-C).", "relaxations with a learned potential, and not DFT, 21 runs (235 to 237 atoms): 4 to 14 s each on one shared H100.", "HSE06 relaxation in our DFT code, 2 runs (235 to 236 atoms): 245 to 283 s each on 16 vCPUs (AMD EPYC).", "HSE06 single point with a search for lower states in our DFT code, 4 runs (236 to 237 atoms): 29 to 33 s each on one H200.", "HSE06 single point with a search for lower states in our DFT code (235 atoms): 755 s on 32 vCPUs (Intel Xeon).", "r²SCAN relaxation in our DFT code, 33 runs (236 atoms): 10 to 27 s each on one H100.", "r²SCAN single point with a search for lower states in our DFT code, 6 runs (236 atoms): 10 to 14 s each on one H100.", "HSE06 relaxation in our DFT code, 4 runs (236 atoms): 16 to 23 s each on one H100.", "HSE06 single point with a search for lower states in our DFT code, 4 runs (236 atoms): 30 to 35 s each on one H100.", "HISS single point with a search for lower states in our DFT code (235 atoms): 775 s on 32 vCPUs (AMD EPYC 9755).", "HISS single point with a search for lower states in our DFT code (236 atoms): 48 s on one H200.", "TASK single point with a search for lower states in our DFT code, 2 runs (235 to 236 atoms): 90 to 252 s each on 16 vCPUs (AMD EPYC, AMD EPYC 9755).", "HISS single point with a search for lower states in our DFT code, 3 runs (236 atoms): 44 to 64 s each on one H100.", "TASK single point with a search for lower states in our DFT code, 3 runs (236 atoms): 11 to 13 s each on one H100.", "r²SCAN displacements of hydrogen in our DFT code (236 atoms): 494 s on 16 vCPUs (AMD EPYC 9755).", "HSE06 relaxation in our DFT code, 4 runs (237 atoms): 14 to 27 s each on one H200."]}